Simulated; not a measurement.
{"formula": "Rb3Np2PuTe6", "space_group": "P-31m", "property": "band gap", "method": {"name": "HSE06, without phonons or spin–orbit coupling", "program": "dft", "known_error": "We have no test on such magnets, and in our tests on four magnetic dioxides of actinides HSE06 missed the measured gap by 0.3 eV on average."}, "notes": ["Whether the gap is direct is judged in the zone of the magnetic cell, which is twice as large as the crystal's primitive cell and folds its bands.", "Spin–orbit coupling, which is left out, splits a partly filled f shell, and may change this gap markedly.", "The remaining notes are on the crystal's structure and ground state.", "A partly filled 5f shell has several states in r²SCAN, and a calculation can end in one that is up to 0.1 eV per atom above the lowest, with another gap and another ranking of the magnetic orders.", "The ground state's moments on neptunium and plutonium are the spins alone, without the orbital moments that spin–orbit coupling brings. The real moments on neptunium and plutonium, and their order, may be quite different, or they may vanish.", "r²SCAN+rVV10 can choose the wrong magnetic order, or give one to a crystal that really has none."], "caution": "Some of these results are doubtful; see the notes after them.", "values": {"band_gap_eV": 1.96, "gap_type": "indirect", "least_direct_gap_eV": 2.01, "band_gap_with_spin_orbit_eV": null}, "structure": {"cell": {"a": 7.923, "c": 8.655}, "sites": [["Rb", "1a", 0, 0, 0], ["Rb", "2c", "1/3", "2/3", 0], ["Np", "2d", "1/3", "2/3", 0.5], ["Pu", "1b", 0, 0, 0.5], ["Te", "6k", 0.3326, 0, 0.2961]], "relaxed_in": "r²SCAN+rVV10", "starting_structure": "a calculated one from the Alexandria database"}, "ground_state": {"method": "r²SCAN+rVV10", "program": "dft", "energy_above_hull_meV_per_atom": 31, "band_gap_eV": 0.64, "band_gap_with_spin_orbit_eV": 0.65, "magnetic_order": "antiferromagnetic"}, "notes_on_the_results": {"notes": ["HSE06's state is the lower of two that were found with the d or f orbitals filled differently, by 16 meV per atom.", "HSE06 with spin–orbit coupling isn't set up here for magnets. The change that the coupling makes in r²SCAN+rVV10 would leave a gap of 1.98 eV, but what it does to this partly filled shell there needn't hold in HSE06.", "The remaining notes are on the crystal's structure and ground state.", "In its magnetic order, a distortion strains the crystal by up to 0.6% and shifts atoms by up to 0.01 Å, which is averaged out in the structure that is given.", "The ground state's band edges weren't searched for again with spin–orbit coupling, so its gap with that may be too wide."]}, "run_times": {"this_property": ["HSE06 single point with band energies, 2 runs (24 atoms, 6 k-points, bands at 6 k-points, spin-polarised): 24 to 65 min each on 32 vCPUs (Intel Xeon).", "PBEsol+U single point, with its SCF unconverged (24 atoms, 4 k-points, spin-polarised): 4.1 min on 4 vCPUs (Intel Xeon).", "PBEsol+U single point, 2 runs (24 atoms, 4 k-points, spin-polarised): 76 s to 22 min each on 4 vCPUs (Intel Xeon).", "PBEsol+U single point (24 atoms, 4 k-points, spin-polarised): 94 s on 16 vCPUs (AMD EPYC).", "PBEsol+U search for the lowest filling of the orbitals (24 atoms, 4 k-points, spin-polarised, light settings): 18 min on 16 vCPUs (Intel Xeon).", "Together these used 55 vCPU-hours."]}}